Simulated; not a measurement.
{"formula": "Pd5Pt2Zn", "space_group": "Pbam", "property": "relaxed structure and formation energy", "method": {"name": "r²SCAN", "program": "dft", "known_error": "On alloys and other crystals with few anions or none in our tests, it missed measured formation enthalpies by 0.05 eV per atom and volumes by 1.5% on average. Its competing phases and elements may have used any of our builds. Put on one zero, their energies agreed within 0.13 meV per atom in nine of ten, but about one magnetic run in fifty ended in another state."}, "notes": ["A learned potential took the relaxation's first steps, and DFT finished it. No distortion of lower symmetry was looked for, except any that an order of spins or orbitals brings, so the crystal may be unstable against one.", "The values with spin–orbit coupling rest on a further run, with no atom moved. All the others leave it out.", "The hull is built from a list of measured and predicted phases of these elements, in the same method. Most of those were relaxed by a learned potential and then loosely by DFT, which in a few left the potential's cell as it was.", "In our tests the cohesive energies of 22 transition metals missed by 0.4 eV per atom on average, and a compound carries its elements' errors in proportion.", "The states at the Fermi level are averaged over about 0.1 eV.", "A label such as Pd1 counts that element's sites, in the structure's order.", "The formation energy is relative to fcc Pd (ferromagnetic in r²SCAN, unlike the real metal; the moments lower that metal by about 10 meV per Pd atom), fcc Pt and hcp Zn.", "Our list of phases has no other structure of this formula, so none was compared."], "values": {"formation_energy_eV_per_atom": -0.2, "energy_above_hull_meV_per_atom": 6, "cohesive_energy_eV_per_atom": 4.37, "band_gap_eV": 0.0, "states_at_fermi_level_per_eV_per_atom": 1.21, "unenhanced_sommerfeld_coefficient_mJ_per_K2_per_mol_of_atoms": 2.85, "density_g_per_cm3": 13.86, "volume_Å3_per_atom": 14.79, "magnetic_order": "none", "formation_energy_with_spin_orbit_eV_per_atom": -0.199, "band_gap_with_spin_orbit_eV": 0.0, "states_at_fermi_level_with_spin_orbit_per_eV_per_atom": 1.14, "dimensions_of_bonding": 3, "is_polar": false, "nearest_neighbours_Å": {"Pd–Zn": 2.69, "Pd–Pt": 2.71}, "neighbours": {"Pd1": "4 Pt at 2.73 Å, 2 Zn at 2.74 Å and 6 Pd at 2.79 Å [cuboctahedron]", "Pd2": "1 Zn at 2.69 Å, 4 Pt (2 at 2.72 and 2 at 2.79 Å) and 7 Pd at 2.74 to 2.81 Å [cuboctahedron]", "Pd3": "2 Zn at 2.70 Å, 4 Pt at 2.71 to 2.77 Å and 6 Pd (2 at 2.76, 2 at 2.79 and 2 at 2.81 Å) [cuboctahedron]", "Pt": "10 Pd at 2.71 to 2.79 Å and 2 Zn at 2.81 Å [cuboctahedron]", "Zn": "8 Pd (2 at 2.69, 4 at 2.70 and 2 at 2.74 Å) and 4 Pt at 2.81 Å [cuboctahedron]"}, "shortest_distances_of_other_pairs_Å": {"Pt–Pt": 3.79, "Zn–Zn": 3.94}, "lowest_mixture_of_other_formulas": [{"formula": "Pd6PtZn", "space_group": "Fm-3m", "share_of_atoms": 0.75, "formation_energy_eV_per_atom": -0.2, "structure_is_by_analogy": true}, {"formula": "Pd2Pt5Zn", "space_group": "I4/mmm", "share_of_atoms": 0.25, "formation_energy_eV_per_atom": -0.222, "structure_is_from": "Alexandria"}], "energy_above_that_mixture_meV_per_atom": 6}, "structure": {"cell": {"a": 5.481, "b": 10.956, "c": 3.941}, "sites": [["Pd", "2a", 0, 0, 0], ["Pd", "4g", 0.0183, 0.2546, 0], ["Pd", "4h", 0.2332, 0.6211, 0.5], ["Pt", "4h", 0.2359, 0.8738, 0.5], ["Zn", "2c", 0, 0.5, 0]], "relaxed_in": "r²SCAN", "before_relaxation": {"source": "a calculated one from the Alexandria database", "space_group": "Pbam", "cell": {"a": 5.57, "b": 11.142, "c": 3.927}, "sites": [["Pd", "2a", 0, 0, 0], ["Pd", "4g", 0.0166, 0.2544, 0], ["Pd", "4h", 0.2347, 0.621, 0.5], ["Pt", "4h", 0.2367, 0.8732, 0.5], ["Zn", "2c", 0, 0.5, 0]]}}, "notes_on_the_results": {"notes": ["The relaxed crystal is itself among the listed phases, one from Alexandria.", "No lower state came from starting with parallel or opposed spins."]}, "run_times": {"relaxation_and_ground_state": ["The learned potential PET-MAD, first guess at the structure, which DFT may not use (16 atoms): 15 s on 4 vCPUs (Intel Xeon).", "r²SCAN single point, 3 runs (16 atoms): from 12 s (160 k-points, light settings) to 31 s (48 k-points, spin-polarised) on 4 vCPUs, summing to 65 s.", "r²SCAN single point, 17 runs: from 9 s to 54 s (both of those: 16 atoms, 140 k-points, spin-polarised, light settings) on 16 vCPUs, summing to 6.3 min.", "r²SCAN relaxation (16 atoms, 180 k-points, 5 steps): 19 s on 16 vCPUs (Intel Xeon).", "r²SCAN single point with band energies (16 atoms, 180 k-points, bands at 183 k-points): 21 s on 16 vCPUs (Intel Xeon).", "r²SCAN single point with density of states (16 atoms, 108 k-points, 864-point k-mesh for the density of states): 21 s on 16 vCPUs (Intel Xeon).", "r²SCAN+SOC single point with density of states (16 atoms, 108 k-points, 864-point k-mesh for the density of states): 53 s on 16 vCPUs (Intel Xeon).", "Together these used 2.3 vCPU-hours."]}}